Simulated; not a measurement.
{"formula": "MgAg2ZnGa", "space_group": "P3m1", "property": "plasma frequency and Fermi velocity", "method": {"name": "r²SCAN", "program": "The DFT code and BoltzTraP2 26.3.1", "known_error": "In our tests on 28 metals, its plasma frequencies missed the measured ones by 13% in the median and were mostly too high, most of all in the magnets Fe and FeSn, at 1.7 and 2.6 times the measured."}, "notes": ["BoltzTraP2 interpolated the bands from 238 irreducible k-points. The sums over the Fermi surface are at 300 K, without spin–orbit coupling. The plasma frequency is Drude's, unscreened. All electrons are taken to have one mean free path λ, which isn't calculated. Correlations that make electrons heavier are left out."], "values": {"plasma_frequency_eV": 6.56, "rms_fermi_velocity_1e5_m_per_s": 11.0, "resistivity_times_mean_free_path_1e-16_ohm_m2": 12.9, "lowest_plasma_frequency_eV": 6.51, "highest_plasma_frequency_eV": 6.66, "resistivity_times_mean_free_path_along_best_axis_1e-16_ohm_m2": 12.2, "resistivity_times_mean_free_path_along_worst_axis_1e-16_ohm_m2": 13.2}, "structure": {"cell": {"a": 4.5, "c": 5.22}, "sites": [["Mg", "1a", 0, 0, 0], ["Ag", "1b", "1/3", "2/3", 0.1428], ["Ag", "1c", "2/3", "1/3", 0.8442], ["Zn", "1b", "1/3", "2/3", 0.6334], ["Ga", "1c", "2/3", "1/3", 0.3564]], "relaxed_in": "r²SCAN", "starting_structure": "a calculated one from the Alexandria database"}, "ground_state": {"method": "r²SCAN", "program": "dft", "energy_above_hull_meV_per_atom": 69, "magnetic_order": "none"}, "notes_on_the_results": {"notes": ["The plasma frequency is 6.51 eV in the ab plane and 6.66 along c, with a root mean square of 6.56. On their own k-mesh, these sums have 0.25 states per eV and atom at the Fermi level.", "The resistivity times λ is 13.2 × 10⁻¹⁶ Ω m² in the ab plane and 12.2 along c, with a harmonic mean of 12.9."]}, "run_times": {"this_property": ["r²SCAN single point with band energies, 3 runs (5 atoms, 486 k-points): from 14 s (bands at 102 k-points) to 29 s (bands at 320 k-points) on 4 vCPUs (AMD EPYC), summing to 66 s.", "BoltzTraP2, band interpolation and Boltzmann transport, 2 runs (5 atoms, 4 bands): 9 s (102 irreducible k-points) and 9 s (238 irreducible k-points) on 4 vCPUs (Intel Xeon).", "Together these used 5.6 vCPU-minutes."]}}